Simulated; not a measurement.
{"formula": "CoIrAsO6", "space_group": "P-31c", "property": "phonon spectrum", "method": {"name": "harmonic phonons by finite displacements in r²SCAN+U", "program": "The DFT code for the forces and phonopy 4.13 for the interpolation, with our own scripts for the force constants and sums", "known_error": "In our tests on crystals that r²SCAN makes magnetic metals, the highest optical frequency at Γ, without any longitudinal shift, was typically 4% from the measured one and at worst 19% (12 crystals), but it gave a stable ferromagnet (hcp Co) a large imaginary mode in two programs."}, "notes": ["The force constants are from frozen waves at 4 distinct wavevectors, on a superlattice that is at least 9 Å across.", "The electrons are smeared by 0.15 eV, which weakens any anomaly that comes from the Fermi surface.", "On a superlattice under 10 Å across the displacements may be off by 5% or more, since it has few of the long waves on which they rest.", "The sums over the modes are given whether or not the crystal survives to each temperature, and leave out anharmonicity, thermal expansion, the electrons' part and the spins' part.", "The forces are those of its calculated ferrimagnetic order at 0 K.", "The k-points can move a metal's low modes far: in our tests a denser mesh raised one by half in one metal, and made a large imaginary one real in another.", "An instability that the Fermi surface causes between the calculated wavevectors could be missed, as could a weak one to a uniform strain.", "The Debye temperature is that of a Debye spectrum with the same mean frequency, and can lie far from the usual one, which rests on the sound waves.", "The dispersion's lines are in the reciprocal axes of the conventional cell, and run from Γ up to the wave that doubles the primitive cell. A point with * is interpolated, which is least sure for the lowest branches, and can make a real mode imaginary. On a superlattice under 10 Å across, a low mode with * can be off by half or more, as one was in our test of HfVGe.", "The values leave out spin–orbit coupling.", "The remaining notes are on the crystal's structure and ground state.", "The magnetic orders were compared without spin–orbit coupling, which is strong on Ir, and can change which is lowest.", "r²SCAN+U can choose the wrong magnetic order, or give one to a crystal that really has none."], "caution": "Some of these results are doubtful; see the notes after them.", "values": {"has_imaginary_modes": false, "highest_frequency_cm-1": 714, "optical_frequencies_at_gamma_cm-1": [81, 81, 116, 155, 173, 178, 178, 181, 183, 207, 207, 248, 248, 277, 277, 301, 319, 319, 331, 336, 336, 338, 338, 349, 349, 380, 419, 475, 475, 484, 484, 517, 526, 535, 535, 542, 542, 580, 580, 606, 606, 613, 622, 636, 663, 663, 667, 681, 681, 701, 703], "frequencies_at_zone_boundary_cm-1": {"A": [53, 53, 53, 53, 84, 84, 161, 161, 186, 186, 194, 194, 194, 194, 262, 262, 262, 262, 312, 312, 328, 328, 328, 328, 343, 343, 343, 343, 404, 404, 480, 480, 480, 480, 524, 524, 540, 540, 540, 540, 591, 591, 591, 591, 617, 617, 653, 653, 674, 674, 674, 674, 702, 702], "M": [71, 82, 103, 105, 133, 137, 147, 160, 170, 171, 185, 191, 199, 203, 214, 224, 250, 254, 263, 285, 296, 298, 306, 332, 332, 357, 358, 370, 417, 427, 490, 503, 503, 506, 507, 513, 529, 542, 558, 558, 595, 599, 600, 600, 615, 622, 625, 637, 644, 664, 683, 688, 697, 706], "L": [76, 76, 103, 103, 136, 136, 156, 156, 176, 176, 181, 181, 206, 206, 208, 208, 249, 249, 277, 277, 300, 300, 322, 322, 343, 343, 362, 362, 422, 422, 497, 497, 504, 504, 510, 510, 544, 544, 553, 553, 586, 586, 606, 606, 620, 620, 634, 634, 660, 660, 677, 677, 705, 705]}, "dispersion_cm-1": {"(ζ, 0, 0)": {"ζ = 0": [0, 0, 0, 81, 81, 116, 155, 173, 178, 178, 181, 183, 207, 207, 248, 248, 277, 277, 301, 319, 319, 331, 336, 336, 338, 338, 349, 349, 380, 419, 475, 475, 484, 484, 517, 526, 535, 535, 542, 542, 580, 580, 606, 606, 613, 622, 636, 663, 663, 667, 681, 681, 701, 703], "ζ = 1/4*": [56, 61, 94, 108, 124, 132, 146, 158, 169, 178, 183, 187, 190, 195, 238, 244, 248, 264, 272, 294, 313, 319, 325, 338, 339, 352, 353, 358, 408, 419, 484, 488, 491, 492, 514, 520, 537, 539, 551, 555, 575, 582, 600, 609, 619, 620, 623, 655, 664, 672, 674, 675, 703, 707], "ζ = 1/2": [71, 82, 103, 105, 133, 137, 147, 160, 170, 171, 185, 191, 199, 203, 214, 224, 250, 254, 263, 285, 296, 298, 306, 332, 332, 357, 358, 370, 417, 427, 490, 503, 503, 506, 507, 513, 529, 542, 558, 558, 595, 599, 600, 600, 615, 622, 625, 637, 644, 664, 683, 688, 697, 706]}, "(ζ, ζ, 0)": {"ζ = 0": [0, 0, 0, 81, 81, 116, 155, 173, 178, 178, 181, 183, 207, 207, 248, 248, 277, 277, 301, 319, 319, 331, 336, 336, 338, 338, 349, 349, 380, 419, 475, 475, 484, 484, 517, 526, 535, 535, 542, 542, 580, 580, 606, 606, 613, 622, 636, 663, 663, 667, 681, 681, 701, 703], "ζ = 1/3*": [104, 106, 109, 109, 131, 131, 154, 155, 160, 160, 187, 187, 209, 209, 228, 228, 242, 253, 253, 262, 298, 298, 317, 321, 341, 341, 369, 369, 412, 421, 496, 502, 502, 502, 523, 523, 531, 535, 554, 554, 586, 586, 608, 608, 608, 624, 624, 648, 654, 654, 684, 684, 697, 709], "ζ = 1/2": [71, 82, 103, 105, 133, 137, 147, 160, 170, 171, 185, 191, 199, 203, 214, 224, 250, 254, 263, 285, 296, 298, 306, 332, 332, 357, 358, 370, 417, 427, 490, 503, 503, 506, 507, 513, 529, 542, 558, 558, 595, 599, 600, 600, 615, 622, 625, 637, 644, 664, 683, 688, 697, 706]}, "(0, 0, ζ)": {"ζ = 0": [0, 0, 0, 81, 81, 116, 155, 173, 178, 178, 181, 183, 207, 207, 248, 248, 277, 277, 301, 319, 319, 331, 336, 336, 338, 338, 349, 349, 380, 419, 475, 475, 484, 484, 517, 526, 535, 535, 542, 542, 580, 580, 606, 606, 613, 622, 636, 663, 663, 667, 681, 681, 701, 703], "ζ = 1/4*": [27, 27, 45, 73, 73, 108, 158, 167, 182, 183, 183, 187, 204, 204, 252, 252, 272, 272, 304, 322, 322, 324, 334, 334, 340, 340, 347, 347, 389, 415, 476, 476, 483, 483, 519, 526, 536, 536, 542, 542, 583, 583, 601, 601, 614, 620, 641, 663, 667, 667, 679, 679, 701, 703], "ζ = 1/2": [53, 53, 53, 53, 84, 84, 161, 161, 186, 186, 194, 194, 194, 194, 262, 262, 262, 262, 312, 312, 328, 328, 328, 328, 343, 343, 343, 343, 404, 404, 480, 480, 480, 480, 524, 524, 540, 540, 540, 540, 591, 591, 591, 591, 617, 617, 653, 653, 674, 674, 674, 674, 702, 702]}}, "density_of_states": {"bin_width_cm-1": 40, "percent_of_modes": [0, 2, 6, 6, 10, 5, 6, 6, 9, 2, 4, 0, 10, 8, 5, 9, 7, 5]}, "mean_frequency_cm-1": 393, "mean_frequency_by_element_cm-1": {"Co": 181, "Ir": 198, "As": 269, "O": 482}, "debye_temperature_of_the_mean_frequency_K": 754, "widest_gap_cm-1": 44, "branch_groups": [{"branches": 28, "range_cm-1": [0, 373], "kinetic_energy_percent": {"O": 40, "Co": 21, "Ir": 19, "As": 19}}, {"branches": 2, "range_cm-1": [380, 431], "kinetic_energy_percent": {"O": 95}}, {"branches": 24, "range_cm-1": [475, 714], "kinetic_energy_percent": {"O": 95}}], "zero_point_energy_meV_per_atom": 73.1, "vibrational_free_energy_meV_per_atom": {"50 K": 73, "100 K": 72, "200 K": 64, "298 K": 50, "600 K": -28, "1000 K": -186}, "vibrational_entropy_J_per_K_mol_atoms": {"50 K": 0.9, "100 K": 3.8, "200 K": 10.7, "298 K": 17.1, "600 K": 31.7, "1000 K": 43.7}, "isochoric_heat_capacity_J_per_K_mol_atoms": {"50 K": 2.2, "100 K": 6.5, "200 K": 13.8, "298 K": 18.2, "600 K": 22.8, "1000 K": 24.1}, "isochoric_specific_heat_at_298_K_J_per_g_K": 0.388, "mean_on_site_force_constant_N_per_m": {"Co": 122, "Ir": 698, "As": 413, "O": 243}, "rms_displacement_along_one_axis_at_298_K_Å": {"Co": 0.071, "Ir": 0.055, "As": 0.063, "O": 0.072}, "rms_displacement_along_one_axis_at_0_K_Å": {"Co": 0.041, "Ir": 0.026, "As": 0.034, "O": 0.052}, "rms_displacement_by_axis_at_298_K_Å": {"Co": {"c": 0.078, "perpendicular to c": 0.068}, "Ir": {"c": 0.06, "perpendicular to c": 0.053}, "As": {"c": 0.074, "perpendicular to c": 0.057}, "O": {"c": 0.074, "perpendicular to c": 0.071}}}, "structure": {"cell": {"a": 4.98, "c": 8.719}, "sites": [["Co", "2b", 0, 0, 0], ["Ir", "2c", "1/3", "2/3", 0.25], ["As", "2d", "2/3", "1/3", 0.25], ["O", "12i", 0.0165, 0.3623, 0.6344]], "relaxed_in": "r²SCAN+U (U = 2.3 eV on Co)", "starting_structure": "a calculated one from the Alexandria database"}, "ground_state": {"method": "r²SCAN+U", "program": "dft", "energy_above_hull_meV_per_atom": 61, "magnetic_order": "ferrimagnetic", "kind_of_order_is_decided_in_this_method": false}, "notes_on_the_results": {"notes": ["The zone's boundary is listed only where a wave doubles the cell. The softest mode there has 49% of its kinetic energy on Ir, 22% on O and 19% on As, and moves the atoms mostly perpendicular to c.", "It's calculated as a metal, without LO–TO splitting, so if the real crystal has a gap, the top of each band of modes may be too low.", "The remaining notes are on the crystal's structure and ground state.", "The magnetic order is undecided, since the lowest states are too close to rank with confidence.", "The Co and Ir ions lie on a symmetry axis and, by a rough count from the net moment, may have their d level partly filled, and no run started from a Jahn–Teller distortion that alternates from ion to ion. So r²SCAN+U could have missed a gap that needs such a distortion, or an order of the orbitals or charges.", "The crystal comes out as a metal with its U, which suits insulators: a U favours moments, and an order of charges or orbitals that would open a gap can be missed."]}, "run_times": {"this_property": ["r²SCAN+U single point, 48 runs (spin-polarised): from 19 s (18 atoms, 384 k-points) to 4.5 min (36 atoms, 192 k-points) on 16 vCPUs, summing to 2.2 h.", "phonopy, phonon spectrum and thermal properties from given force constants (18 atoms): 2 s on 4 vCPUs (AMD EPYC).", "phonopy, phonon density of states from given force constants (18 atoms): 2 s on 4 vCPUs (AMD EPYC).", "phonopy, phonon dispersion from given force constants (18 atoms): 1 s on 4 vCPUs (AMD EPYC).", "Together these used 35 vCPU-hours."]}}